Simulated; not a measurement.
{"formula": "FrRb2PdF5", "space_group": "P4/mbm", "property": "relaxed structure and formation energy", "method": {"name": "r²SCAN", "program": "dft", "known_error": "On oxides and halides in our tests, it missed measured formation enthalpies by 0.07 eV per atom and volumes by 1% on average."}, "notes": ["A learned potential took the relaxation's first steps, and DFT finished it. No distortion of lower symmetry was looked for, except any that an order of spins or orbitals brings, so the crystal may be unstable against one.", "The values with spin–orbit coupling rest on a further run, with no atom moved. All the others leave it out.", "The hull is built from a list of measured and predicted phases of these elements, in the same method. Most of those were relaxed by a learned potential and then loosely by DFT, which in a few left the potential's cell as it was.", "A label such as F1 counts that element's sites, in the structure's order.", "Our list of phases has no other structure of this formula, so none was compared.", "Nearly all the compounds of Fr from which the hull is built are copies of like elements' compounds, so a missing competing phase is likelier than usual.", "Francium has no stable isotope, so this crystal is radioactive.", "In our tests on compounds of Rh, Ir, Pd, Pt or Au with oxygen or a halogen, the gap in r²SCAN was typically 30 to 50% narrower than HSE06's, which may itself be too wide.", "With spin–orbit coupling a gap in r²SCAN is usually too narrow, so it needn't be nearer the real one than the gap without."], "structure": {"cell": {"a": 7.619, "c": 6.402}, "sites": [["Fr", "2a", 0, 0, 0], ["Rb", "4h", 0.176, 0.676, 0.5], ["Pd", "2d", 0, 0.5, 0], ["F", "2b", 0, 0, 0.5], ["F", "8k", 0.3717, 0.8717, 0.2181]], "relaxed_in": "r²SCAN", "before_relaxation": {"source": "a guess, made by putting other elements into another crystal's structure, with its cell estimated from like compounds, by learned potentials and a fit to DFT's volumes", "space_group": "P4/mbm", "cell": {"a": 7.608, "c": 6.425}, "sites": [["Fr", "2a", 0, 0, 0], ["Rb", "4h", 0.1752, 0.6752, 0.5], ["Pd", "2d", 0, 0.5, 0], ["F", "2b", 0, 0, 0.5], ["F", "8k", 0.3695, 0.8695, 0.2167]]}}, "values": {"formation_energy_eV_per_atom": -2.49, "energy_above_hull_meV_per_atom": 0, "band_gap_eV": 2.78, "gap_is_direct": true, "least_direct_gap_eV": 2.78, "density_g_per_cm3": 5.32, "volume_Å3_per_atom": 20.65, "magnetic_order": "none", "formation_energy_with_spin_orbit_eV_per_atom": -2.491, "band_gap_with_spin_orbit_eV": 2.66, "least_direct_gap_with_spin_orbit_eV": 2.66, "dimensions_of_bonding": 3, "is_polar": false, "nearest_neighbours_Å": {"Pd–F": 1.96, "Rb–F": 2.78, "Fr–F": 3.2}, "neighbours": {"Fr": "10 F (2 at 3.20 and 8 at 3.31 Å)", "Rb": "8 F (2 at 2.78, 2 at 2.81 and 4 at 2.96 Å)", "Pd": "4 F at 1.96 Å [PdF₄ square]", "F1": "4 Rb at 2.81 Å and 2 Fr at 3.20 Å", "F2": "1 Pd at 1.96 Å, 3 Rb (1 at 2.78 and 2 at 2.96 Å) and 2 Fr at 3.31 Å"}, "shortest_distances_of_other_pairs_Å": {"Rb–Pd": 3.72, "Rb–Rb": 3.79, "Fr–Pd": 3.81}, "lowest_mixture_of_other_formulas": [{"formula": "Fr2PdF4", "space_group": "P4/mmm", "share_of_atoms": 0.389, "formation_energy_eV_per_atom": -2.331, "structure_is_by_analogy": true}, {"formula": "Rb2PdF4", "space_group": "P4/mmm", "share_of_atoms": 0.389, "formation_energy_eV_per_atom": -2.378, "structure_is_from": "OQMD"}, {"formula": "RbF", "space_group": "Fm-3m", "share_of_atoms": 0.222, "formation_energy_eV_per_atom": -2.87, "structure_is_from": "the Materials Project"}], "energy_above_that_mixture_meV_per_atom": -21}, "notes_on_the_results": {"notes": ["The formation energy is relative to bcc Fr (a calculated form, as the solid has never been made), bcc Rb, fcc Pd (ferromagnetic in r²SCAN, unlike the real metal; the moments lower that metal by about 10 meV per Pd atom) and F₂ molecules.", "The relaxed crystal is itself among the listed phases, one built by analogy with a form of CsRb₂PdF₅.", "No moments survive from a start with parallel spins.", "The band gap is direct, at a point near k = (0.3, 0.3, 0.5). The valence bands are as high at A, to within 0.01 eV. The conduction bands are as low at R, to within 0.01 eV. Here k is in the reciprocal axes of the conventional cell."]}, "run_times": {"relaxation_and_ground_state": ["The learned potential PET-MAD, first guess at the structure, which DFT may not use (18 atoms): 20 s on 4 vCPUs (AMD EPYC).", "r²SCAN single point, 3 runs (18 atoms): from 14 s (3×3×3 k-mesh) to 69 s (36 k-points, spin-polarised) on 4 vCPUs (Intel Xeon), summing to 1.9 min.", "r²SCAN relaxation (18 atoms, 36 k-points, 6 steps): 1.7 min on 4 vCPUs (Intel Xeon).", "r²SCAN single point with band energies (18 atoms, 36 k-points, bands at 37 k-points): 14 s on 16 vCPUs (Intel Xeon).", "r²SCAN single point with band energies (18 atoms, 36 k-points, bands at 21 k-points): 41 s on 4 vCPUs (Intel Xeon).", "r²SCAN+SOC single point with band energies, 2 runs (18 atoms, 3×3×3 k-mesh): 75 s (bands at 11 k-points) and 10 min (with a search for the band edges over many further k-points) on 16 vCPUs (Intel Xeon).", "Together these used 3.4 vCPU-hours."]}}